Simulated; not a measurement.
{"formula": "CuNi3O6", "space_group": "Cmmm", "property": "orbital make-up of the electronic states", "method": {"name": "r²SCAN+U (U = 3 eV on Cu and 2.4 eV on Ni), with Löwdin's projections of the states", "program": "our DFT code", "known_error": "In our tests on eleven compounds of Cr to Ni, VASP's U, which acts on other orbitals than our DFT code's, gave the d states 1 to 9 points more of the valence edge, in one made the lowest empty state another band's, and moved the d states' centre up by up to 0.4 eV and the anion's p down by up to 0.6 in the five where those were compared, while another choice of orbitals often changes a share by 10 to 60% of itself."}, "notes": ["Our DFT code projects the states on free atoms' orbitals, made orthogonal by Löwdin's method, and our own script averages over energy, so counts and shares are approximate.", "A shell's centre is the mean energy of the middle 80% of its filled states, over all its element's atoms, and its marks are the means around their 10% and 90% points. Its count includes its share of the bonds, so a formally empty shell has one too.", "What a shell has below the lowest energy that is counted, as in the 2s bands of N, O and F, is left out, so its count can be short.", "Energies are from the Fermi level, and states are counted down to −12 eV. A shell may have gaps between its marks, so its centre is a mean and needn't be a level. Weight in a distant band can pull a mark far out, and the centre too.", "The U lowers the filled states of the shell that it acts on and raises the empty ones, so these figures depend on its size.", "Densities of states are of both spins, and are converged to about 5%, except beside narrow peaks and in dips. Those at the Fermi level are averaged over about 0.1 eV, so beside a steep edge they take in its tail.", "The rest of the states lies in shells that aren't named, such as most elements' outer s, or in no orbital, as between the atoms. Most metals' empty p shells aren't projected on, so their neighbours' counts and shares take in part of that weight.", "The remaining notes are on the crystal's structure and ground state.", "r²SCAN+U can choose the wrong magnetic order, or give one to a crystal that really has none."], "caution": "The crystal's structure or ground state is in some doubt; see the notes after the results.", "values": {"filled_shells": {"Cu 3d": {"electrons_per_atom": 9.2, "centre_eV": -3.51, "lower_mark_eV": -5.8, "upper_mark_eV": -1.6}, "Ni 3d": {"electrons_per_atom": 8.1, "centre_eV": -3.59, "lower_mark_eV": -6.3, "upper_mark_eV": -1.4}, "O 2p": {"electrons_per_atom": 4.9, "centre_eV": -3.86, "lower_mark_eV": -6.7, "upper_mark_eV": -1.0}}, "states_at_the_fermi_level_per_eV_per_atom": 0.12, "mean_states_per_eV_per_atom_in_ranges_from_the_fermi_level": {"−1.5 to 0 eV": 0.63, "−0.3 to 0 eV": 0.22, "0 to 0.3 eV": 0.14, "0 to 1.5 eV": 0.27}, "shares_at_the_fermi_level_percent": {"O 2p": 47, "Ni 3d": 37, "Cu 3d": 11, "the rest": 5}, "states_at_the_fermi_level_per_eV_per_atom_of_its_element": {"Cu 3d": 0.13, "Ni 3d": 0.15, "O 2p": 0.096}}, "structure": {"cell": {"a": 6.881, "b": 9.386, "c": 2.846}, "sites": [["Cu", "2a", 0, 0, 0], ["Ni", "2b", 0.5, 0, 0], ["Ni", "4f", 0.25, 0.25, 0.5], ["O", "4j", 0, 0.1522, 0.5], ["O", "8p", 0.1929, 0.3711, 0]], "relaxed_in": "r²SCAN+U (U = 3 eV on Cu and 2.4 eV on Ni)", "starting_structure": "a calculated one from the Open Quantum Materials Database"}, "ground_state": {"method": "r²SCAN+U", "program": "our DFT code", "energy_above_hull_meV_per_atom": 144, "magnetic_order": "ferrimagnetic"}, "notes_on_the_results": {"notes": ["Within 1.5 eV of the Fermi level the density of states, per eV and atom and averaged over about 0.1 eV, is highest (0.99) at −0.95 eV. Within 1.5 eV of the Fermi level it is lowest (0.11) at +0.05 eV.", "The remaining notes are on the crystal's structure and ground state.", "The electrons with a U may settle in several states, and this is the lowest that a search found in this cell.", "The crystal comes out as a metal with its U, which suits insulators: a U favours moments, and an order of charges or orbitals that would open a gap can be missed."]}, "run_times": {"this_property": ["Our DFT code, r²SCAN+U single point with density of states (10 atoms, 588 k-points, 3,312-point k-mesh for the density of states, spin-polarised): 54 s on 16 vCPUs (AMD EPYC)."]}}